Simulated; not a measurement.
{"material": "A free film of antipolar orthorhombic (Pbca) HfO2 with (010) faces, 6 layers of cations thick, at its crystal's own lattice, with 2 × (O replaced by NH) on each face of the cell", "series": ["A free film of antipolar orthorhombic (Pbca) HfO2 with (010) faces, 6 layers of cations thick, at its crystal's own lattice, with both faces ended alike. What changes is the ending.", "A free film of a compound in the phase antipolar orthorhombic (Pbca) with (010) faces, 6 layers of cations thick, at its crystal's own lattice, with 2 × (O replaced by NH) on each face of the cell. What changes is the compound."], "method": "Plane-wave PAW DFT in VASP 6.6.1, with static nuclei and a 600 eV cutoff, on a neutral periodic film of Hf24O44N4H4 with 14 Å of vacuum and a dipole correction. It was cut from the crystal's r²SCAN+rVV10 structure (indexed on a cell of 9.976, 5.215 and 5.042 Å at 90.0°, 90.0° and 90.0°), with a face of 5.042 × 9.976 Å at 90.0°. Energies are on a 2×1 k-mesh that is shifted off Γ. Levels are on a 2×2 one with Γ, which can miss a band's edge, and so are HSE06's energies, as differences from r²SCAN+rVV10's. One-shot HSE06 is HSE06's energy and levels on r²SCAN+rVV10's orbitals, without self-consistency. There is no vibrational energy, substrate or electrode. The learned potential PET-MAD, with an electrostatic term of ours, relaxed 1748 arrangements of a face on 5 cuts of the crystal, with the inside held, and then 112 whole films. It also relaxed 20 starts made from the forms that like films take at another thickness or strain, in a smaller cell or in a like compound. With steps from PET-MAD, r²SCAN+rVV10 relaxed 9 structures, and this is the lowest that keeps the phase. The others ended +0.07, +0.31, +0.49, +0.57, +0.64, +0.89, +0.96 and +1.02 eV from it. No larger cell was searched, and no other phase unless this film or a like one fell into it. Every atom was free, with no symmetry. The other functionals' values are single points on that structure and on its crystal's. By our own marks, a film keeps its phase if at most a twentieth of its middle layers' bonds break, as few are new, and as vectors they lie within 0.35 Å of the crystal's on average. A bond that moves by over 1.2 Å counts as broken.", "known_errors": ["We have no measured energy for this sort of ending.", "The crystals' ionisation energies in HSE06, one-shot or self-consistent, against 9 from photoemission on oxides and GaN: 7% off on average (our mark is 10%), and 3 are too large in size; the changes between them are 71% off (mark 50%), and 24 of 27 go the right way. This missed our marks.", "A search with twice the effort, from another seed, found a lower form, by over 0.02 J/m², in 3 of 34 films with an ending or moved ions that keep their phase. The largest gain was 0.09 J/m², or 8% of their mean surface energy.", "The records give the forms so found, but a film with no such start may have missed as much.", "With hydrogen on the faces, the levels depend on which of several nearly tied arrangements is lowest. In 33 of our first 94 watered films with several forms, those within 0.1 eV of each other differed by over 0.5 eV in the vacuum's step, and by up to 1.9 eV, or 30% of an ionisation energy.", "In PBEsol, Quantum ESPRESSO's energies for each area differ from VASP's by 1.1% on average, in 82 of our bare films.", "On average over the 348 of our bare HfO2 films that had both, one-shot HSE06 differs from self-consistent HSE06 by 0.3% in the energy for each area, +0.05 eV (+0.6%) in the ionisation energy and +0.13 eV (+2.5%) in the gap.", "Another code, our DFT code, with its own PAW files, puts the polar, antipolar and tetragonal crystals' r²SCAN+rVV10 energies over the monoclinic's within 2.1 meV per cation of VASP's, and within 3.5%."], "doubts": ["Some of these results are doubtful; see the notes after them."], "thickness_at_the_crystal's_density_nm": 1.56, "r²SCAN+rVV10_phase": "Of the 84 bonds that its middle has as cut, it has broken 0, and it has made 0 new. As vectors they lie 0.07 Å from the crystal's. The coordination there is 6.8. So it keeps its phase.", "energies": {"about": "The film's energy over that of its crystal and the gases, for the area of its two faces, so it's their mean. The cell takes up 4 NH3 and gives off 4 H2O, as free molecules at 0 K.", "surface_energy_J_per_m2": {"r²SCAN+rVV10": 2.768, "r²SCAN": 2.516, "PBEsol": 2.277, "LDA": 2.484, "one-shot HSE06": 2.26, "spread_as_percent_of_the_main_value": 18}, "the_compound's_usual_phase": "monoclinic (P2₁/c)", "the_film's_energy_over_that_phase's_crystal_and_the_gases_meV_per_cation": {"r²SCAN+rVV10": 748.2, "r²SCAN": 702.3, "PBEsol": 638.1, "LDA": 678.7, "one-shot HSE06": 648.3}, "its_own_crystal's_part_of_that_meV_per_cation": {"r²SCAN+rVV10": 24.0, "r²SCAN": 44.1, "PBEsol": 42.3, "LDA": 28.9, "one-shot HSE06": 56.9}, "coverage": "3.98 × (O replaced by NH) per nm²", "energy_of_the_change_from_the_bare_film_eV": {"for": "each (O replaced by NH)", "r²SCAN+rVV10": 0.848, "r²SCAN": 0.886, "PBEsol": 0.73, "LDA": 0.706, "one-shot HSE06": 0.785, "methods_agree_on_the_sign": "yes"}}, "r²SCAN+rVV10_stress": {"about": "The film's stress beyond its crystal's, as the mean of its two faces. It's positive where a face would shrink, and x is along the cell's first axis.", "surface_stress_N_per_m": {"xx": -3.36, "yy": -4.81, "xy": 0.0}}, "levels_eV": {"the_top's_vacuum_over_the_bottom's": {"r²SCAN+rVV10": -0.01, "r²SCAN": -0.01, "PBEsol": -0.01, "LDA": -0.01}, "about_the_edges": "Against the vacuum beside each face. The film's own edges are its last filled and first empty levels, wherever in the film they lie. The crystal's edges are those of the bulk, placed by the mean potential at the middle layers' cations, so they leave out surface states and confinement.", "the_film's_own_edges": {"r²SCAN+rVV10": {"top": {"ionisation_energy": 7.0, "electron_affinity": 3.01}, "bottom": {"ionisation_energy": 7.0, "electron_affinity": 3.02}, "gap": 3.99}, "one-shot HSE06": {"top": {"ionisation_energy": 7.62, "electron_affinity": 2.52}, "bottom": {"ionisation_energy": 7.62, "electron_affinity": 2.52}, "gap": 5.1}}, "the_crystal's_edges": {"r²SCAN+rVV10": {"top": {"ionisation_energy": 7.94, "electron_affinity": 3.02}, "bottom": {"ionisation_energy": 7.94, "electron_affinity": 3.02}, "gap": 4.92}, "one-shot HSE06": {"top": {"ionisation_energy": 8.7, "electron_affinity": 2.52}, "bottom": {"ionisation_energy": 8.7, "electron_affinity": 2.52}, "gap": 6.18}}, "change_in_the_crystal's_ionisation_energy_from_the_bare_film_as_the_faces'_mean": {"r²SCAN+rVV10": -1.35, "one-shot HSE06": -1.35, "methods_agree_on_the_sign": "yes"}}, "r²SCAN+rVV10_structure": {"about": "Coordinations are Hoppe's effective ones, with their weighted bond lengths. An anion's charge is Bader's, with its hydrogens'. A face's anions are those down to 1.2 Å under its outer layer of cations.", "space_group_within_0.05_A": "P2_1", "its_cut_leaves_two_like_faces": true, "the_crystal": {"coordination": 6.9, "bond_A": 2.132, "bader_charge_e": 2.66, "anions": ["8 O on 3 cations at 2.10 Å, -1.32 e", "8 O on 4 cations at 2.17 Å, -1.34 e"]}, "layers_of_cations_from_the_top": {"coordination": [5.5, 6.5, 6.8, 6.8, 6.5, 5.5], "bond_A": [2.071, 2.122, 2.13, 2.13, 2.122, 2.071], "bader_charge_e": [2.55, 2.62, 2.66, 2.66, 2.62, 2.55]}, "spacings_between_them_A": [2.459, 2.613, 2.618, 2.613, 2.459], "their_changes_from_the_crystal's_percent": [-5.7, 0.2, 0.4, 0.2, -5.7], "each_face's_anions_and_any_foreign_ones_inside": {"top": ["1 NH2 on 2 cations at 2.23 Å, -0.59 e", "3 O on 2 cations at 1.97 Å, -1.24 e", "2 O on 3 cations at 2.08 Å, -1.31 e", "2 O on 4 cations at 2.24 Å, -1.37 e"], "bottom": ["1 NH2 on 2 cations at 2.23 Å, -0.59 e", "3 O on 2 cations at 1.97 Å, -1.24 e", "2 O on 3 cations at 2.08 Å, -1.31 e", "2 O on 4 cations at 2.24 Å, -1.37 e"], "inside": ["2 N on 4 cations at 2.06 Å, -1.64 e"]}, "cell_A": [[5.042, 0.0, 0.0], [0.0, 9.976, 0.0], [0.0, 0.0, 31.3]], "fractional_positions": {"H": "0.5046 0.9777 0.7771; 0.3102 0.0917 0.7550; 0.6891 0.5916 0.2450; 0.4946 0.4777 0.2229", "N": "0.4498 0.0193 0.7488; 0.5332 0.9916 0.6611; 0.4660 0.4916 0.3388; 0.5494 0.5193 0.2512", "O": "0.9749 0.4970 0.7416; 0.9967 0.2171 0.7398; 0.5629 0.7505 0.7392; 0.4380 0.2309 0.6863; 0.0732 0.7221 0.6850; 0.4631 0.4917 0.6758; 0.0279 0.9912 0.6748; 0.9632 0.4932 0.6590; 0.9325 0.2435 0.6552; 0.5726 0.7340 0.6522; 0.3759 0.2950 0.6037; 0.1247 0.7943 0.6035; 0.0041 0.0324 0.5837; 0.4962 0.5314 0.5833; 0.9955 0.5273 0.5827; 0.5025 0.0289 0.5824; 0.8726 0.2921 0.5644; 0.6240 0.7934 0.5637; 0.3714 0.2161 0.5206; 0.1272 0.7162 0.5201; 0.5036 0.4820 0.5032; 0.9958 0.9810 0.5031; 0.0035 0.4810 0.4969; 0.4957 0.9820 0.4967; 0.8722 0.2162 0.4798; 0.6280 0.7161 0.4794; 0.3753 0.2934 0.4363; 0.1267 0.7921 0.4355; 0.4969 0.5289 0.4176; 0.0039 0.0273 0.4173; 0.5032 0.0314 0.4167; 0.9954 0.5324 0.4163; 0.8746 0.2943 0.3965; 0.6234 0.7950 0.3963; 0.4267 0.2339 0.3478; 0.0669 0.7434 0.3448; 0.0362 0.9932 0.3410; 0.9713 0.4911 0.3252; 0.5363 0.9917 0.3242; 0.9260 0.2220 0.3150; 0.5613 0.7308 0.3137; 0.4362 0.2506 0.2608; 0.0026 0.7170 0.2602; 0.0243 0.9970 0.2584", "Hf": "0.7545 0.6151 0.7065; 0.7429 0.1161 0.7049; 0.1440 0.3637 0.7031; 0.3436 0.8629 0.7008; 0.2622 0.1168 0.6333; 0.2439 0.6195 0.6318; 0.7606 0.8914 0.6186; 0.7324 0.3884 0.6175; 0.2543 0.8911 0.5481; 0.2440 0.3908 0.5477; 0.7443 0.1195 0.5358; 0.7557 0.6222 0.5357; 0.2437 0.1222 0.4643; 0.2551 0.6195 0.4642; 0.7553 0.8908 0.4523; 0.7450 0.3911 0.4519; 0.2670 0.8884 0.3825; 0.2387 0.3913 0.3814; 0.7555 0.1195 0.3681; 0.7371 0.6168 0.3667; 0.6556 0.3628 0.2992; 0.8553 0.8636 0.2969; 0.2563 0.6161 0.2951; 0.2447 0.1150 0.2934"}}, "notes_on_the_results": {"doubts": ["The bare film that its change counts from is only metastable, 0.07 J/m² over one that has left the phase, in r²SCAN+rVV10."]}, "run_times": ["a crystal's r²SCAN+rVV10 relaxation in VASP, with steps from PET-MAD, 2 runs (12 to 24 atoms): 473 to 482 s each on 16 vCPUs (AMD EPYC).", "a search of the faces with the learned potential PET-MAD, 13 runs (72 to 76 atoms): 239 to 1,153 s each on 16 vCPUs (AMD EPYC, Intel Xeon).", "a film's r²SCAN+rVV10 relaxation in VASP, with steps from PET-MAD, 13 runs (72 to 76 atoms): 601 to 1,559 s each on 16 vCPUs (AMD EPYC, Intel Xeon).", "relaxations with the learned potential PET-MAD, 8 runs (72 to 76 atoms): 42 to 70 s each on 8 vCPUs (AMD EPYC, Intel Xeon).", "a film's single points in VASP, in r²SCAN+rVV10, r²SCAN, PBEsol and the LDA, with Bader's charges by critic2, 2 runs (72 to 76 atoms): 1,601 to 1,761 s each on 16 vCPUs (AMD EPYC, Intel Xeon).", "a film's one-shot HSE06 single point in VASP, after one in r²SCAN+rVV10, 2 runs (72 to 76 atoms): 1,144 to 1,188 s each on 32 vCPUs (AMD EPYC, Intel Xeon).", "a crystal's single points in VASP, in r²SCAN+rVV10, r²SCAN, PBEsol and the LDA, with Bader's charges by critic2 (24 atoms): 332 s on 8 vCPUs (AMD EPYC).", "a crystal's one-shot HSE06 single point in VASP, after one in r²SCAN+rVV10, 2 runs (24 atoms): 238 to 367 s each on 16 vCPUs (AMD EPYC).", "a crystal's single points in VASP, in r²SCAN+rVV10, r²SCAN, PBEsol and the LDA, with Bader's charges by critic2, 2 runs (12 to 24 atoms): 176 to 325 s each on 16 vCPUs (AMD EPYC).", "a crystal's one-shot HSE06 single point in VASP, after one in r²SCAN+rVV10 (12 atoms): 135 s on 8 vCPUs (AMD EPYC).", "a molecule's r²SCAN+rVV10 relaxation in VASP, and its single points in the other functionals, 2 runs (3 to 4 atoms): 344 to 457 s each on 16 vCPUs (AMD EPYC, Intel Xeon)."]}